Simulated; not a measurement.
{"formula": "Nb2VPd", "space_group": "P4/mmm", "property": "orbital make-up of the electronic states", "method": {"name": "r²SCAN, with Löwdin's projections of the states", "program": "our DFT code", "known_error": "In our tests on 61 crystals, our DFT code and VASP agreed within 0.05 eV on a centre and 1 point on a share nine times in ten, but another choice of orbitals often changes a share by 10 to 60% of itself, and typically moves a centre by 0.1 eV, or by 0.3 for an early metal's d and 0.7 for a metal's p."}, "notes": ["Our DFT code projects the states on free atoms' orbitals, made orthogonal by Löwdin's method, and our own script averages over energy, so counts and shares are approximate.", "A shell's centre is the mean energy of the middle 80% of its filled states, over all its element's atoms, and its marks are the means around their 10% and 90% points. Its count includes its share of the bonds, so a formally empty shell has one too.", "Energies are from the Fermi level, and states are counted down to −12 eV, or −17 for Nb 4d and V 3d. A shell may have gaps between its marks, so its centre is a mean and needn't be a level. Weight in a distant band can pull a mark far out, and the centre too.", "Densities of states are of both spins, and are converged to about 5%, except beside narrow peaks and in dips. Those at the Fermi level are averaged over about 0.1 eV, so beside a steep edge they take in its tail.", "The rest of the states lies in shells that aren't named, such as most elements' outer s, or in no orbital, as between the atoms. Most metals' empty p shells aren't projected on, so their neighbours' counts and shares take in part of that weight."], "values": {"filled_shells": {"Nb 4d": {"electrons_per_atom": 4.2, "centre_eV": -2.26, "lower_mark_eV": -4.6, "upper_mark_eV": -0.5}, "V 3d": {"electrons_per_atom": 3.9, "centre_eV": -1.52, "lower_mark_eV": -3.3, "upper_mark_eV": -0.4}, "Pd 4d": {"electrons_per_atom": 9.2, "centre_eV": -3.98, "lower_mark_eV": -5.0, "upper_mark_eV": -1.9}}, "states_at_the_fermi_level_per_eV_per_atom": 1.05, "mean_states_per_eV_per_atom_in_ranges_from_the_fermi_level": {"−1.5 to 0 eV": 1.06, "−0.3 to 0 eV": 0.97, "0 to 0.3 eV": 1.03, "0 to 1.5 eV": 0.92}, "shares_at_the_fermi_level_percent": {"Nb 4d": 51, "V 3d": 26, "Pd 4d": 9, "the rest": 14}, "states_at_the_fermi_level_per_eV_per_atom_of_its_element": {"Nb 4d": 1.08, "V 3d": 1.09, "Pd 4d": 0.38}}, "structure": {"cell": {"a": 3.172, "c": 6.397}, "sites": [["Nb", "2g", 0, 0, 0.2309], ["V", "1c", 0.5, 0.5, 0], ["Pd", "1d", 0.5, 0.5, 0.5]], "relaxed_in": "r²SCAN", "starting_structure": "a calculated one from the Alexandria database"}, "ground_state": {"method": "r²SCAN", "program": "our DFT code", "energy_above_hull_meV_per_atom": 83, "magnetic_order": "none"}, "notes_on_the_results": {"notes": ["Within 1.5 eV of the Fermi level the density of states, per eV and atom and averaged over about 0.1 eV, is highest (1.58) at the lower end of that range. Within 1.5 eV of the Fermi level it is lowest (0.64) at −0.35 eV."]}, "run_times": {"this_property": ["Our DFT code, r²SCAN single point with density of states (4 atoms, 726 k-points, 4,851-point k-mesh for the density of states): 17 s on 4 vCPUs (AMD EPYC)."]}}